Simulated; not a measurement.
{"formula": "La5Nb2O12", "space_group": "C2/m", "property": "dielectric response", "method": {"name": "r²SCAN finite displacements for the vibrations and the Born charges, by forces and Berry phases, and HSE06 perturbation theory for the electronic permittivity, at 0 K, in its magnetic order and averaged over that order's domains", "program": "dft", "known_error": "In our tests of this method on magnetic insulators in which HSE06 gave a value, most of them with a U, the electronic permittivity was typically 5% from the measured one (12 crystals, whose mean errors reached 10%), and the static one typically 7% (15, many measured at room temperature, whose mean errors reached 21%), but no tested crystal had a moment on a 4d or 5d metal."}, "notes": ["Perturbation theory here doesn't take r²SCAN with spin, so the electronic permittivity is HSE06's, on the same structure.", "The indices and the reflectance, at normal incidence, hold well below the gap and above the vibrations, and the polarisability is by Clausius and Mossotti's relation. A single permittivity is a mean over directions, and the single index and the reflectance follow from the mean electronic permittivity. The principal indices are listed lowest first, and the birefringence is their spread.", "Tensors have x along a and y in the plane of a and b, and a Born tensor is that of the atom at its site's listed position, with a row for each direction of the field. An element's sites are numbered in the structure's order.", "The listed frequencies are harmonic, at Γ and transverse, with each degenerate set given once. Stability away from Γ wasn't calculated.", "The remaining notes are on the crystal's structure and ground state.", "r²SCAN can choose the wrong magnetic order, or give one to a crystal that really has none."], "caution": "Some of these results are doubtful; see the notes after them.", "structure": {"cell": {"a": 12.963, "b": 6.119, "c": 7.856, "beta": 107.49}, "sites": [["La", "2a", 0, 0, 0], ["La", "4i", 0.3078, 0, 0.1408], ["La", "4i", 0.3084, 0, 0.6691], ["Nb", "4h", 0, 0.2334, 0.5], ["O", "4i", 0.0016, 0, 0.6853], ["O", "4i", 0.4989, 0, 0.6722], ["O", "8j", 0.1561, 0.2495, 0.0789], ["O", "8j", 0.1577, 0.261, 0.5776]], "relaxed_in": "r²SCAN", "starting_structure": "a calculated one from the Alexandria database"}, "values": {"static_permittivity": 20.4, "electronic_permittivity": 4.55, "ionic_permittivity": 15.9, "refractive_index": 2.13, "principal_refractive_indices": [1.957, 2.056, 2.362], "birefringence": 0.405, "reflectance_below_the_gap": 0.131, "electronic_polarisability_Å3_per_formula_unit": 38.4, "static_permittivity_tensor": [[19.8, 0, 1.3], [0, 25.5, 0], [1.3, 0, 15.9]], "electronic_permittivity_tensor": [[4.19, 0, 0.12], [0, 5.58, 0], [0.12, 0, 3.87]], "born_charges_e": [{"site": "La1", "mean": 4.46, "tensor": [[5.06, 0, 0.17], [0, 3.68, 0], [0.14, 0, 4.64]]}, {"site": "La2", "mean": 4.0, "tensor": [[3.55, 0, 0.54], [0, 4.13, 0], [0.24, 0, 4.34]]}, {"site": "La3", "mean": 4.26, "tensor": [[4.73, 0, -0.54], [0, 4.04, 0], [-0.31, 0, 4.0]]}, {"site": "Nb", "mean": 5.03, "tensor": [[6.0, 0, 0.81], [0, 5.55, 0], [0.91, 0, 3.53]]}, {"site": "O1", "mean": -1.7, "tensor": [[-1.28, 0, 0.6], [0, -0.81, 0], [0.58, 0, -3.0]]}, {"site": "O2", "mean": -3.11, "tensor": [[-2.61, 0, -0.09], [0, -4.68, 0], [-0.13, 0, -2.03]]}, {"site": "O3", "mean": -2.69, "tensor": [[-2.59, -0.16, -0.09], [-0.22, -2.93, -0.15], [0.02, -0.12, -2.54]]}, {"site": "O4", "mean": -2.67, "tensor": [[-3.87, 0.12, -0.61], [-0.45, -2.11, -0.08], [-0.7, 0.07, -2.03]]}], "infrared_active_frequencies_cm-1": [85, 92, 118, 119, 131, 132, 159, 175, 200, 216, 244, 267, 268, 274, 275, 287, 301, 336, 346, 376, 385, 411, 425, 519, 551, 596, 610], "permittivity_that_each_adds": [0.01, 0.12, 0.27, 0.07, 0.46, 0.32, 0.48, 1.41, 1.93, 3.84, 0.33, 0.12, 0.21, 0.95, 1.54, 1.1, 0.01, 0.12, 0.71, 0.55, 0.14, 0.15, 0.36, 0.29, 0.14, 0.2, 0.06], "other_optical_frequencies_cm-1": [102, 106, 133, 137, 142, 167, 183, 206, 207, 236, 269, 279, 308, 310, 317, 330, 333, 386, 389, 407, 425, 435, 454, 500, 515, 616, 711], "highest_polar_longitudinal_frequency_cm-1": 712}, "ground_state": {"method": "r²SCAN", "program": "dft", "energy_above_hull_meV_per_atom": 13, "magnetic_order": "antiferromagnetic"}, "notes_on_the_results": {"notes": ["Of the 15.9 that the ions add to the mean permittivity, 3.84 comes from the vibration at 216 cm⁻¹ (kinetic energy 79% O, 11% Nb and 10% La), 1.93 from that at 200 cm⁻¹ (70% La and 21% O) and 1.54 from that at 275 cm⁻¹ (81% O and 13% Nb). The lowest vibration that adds 0.1 or more is at 92 cm⁻¹ (77% La and 18% Nb), and adds 0.12. The polar vibrations' mean frequency, weighted by what each adds and taken over inverse squares, is 212 cm⁻¹.", "The lowest optical vibration's kinetic energy is 59% Nb, 30% La and 10% O, and the highest one's 100% O.", "Where the gap without exact exchange is narrow or closed, as it is here, HSE06's electronic permittivity can be far off.", "The structure's symmetry forbids piezoelectricity.", "For comparison, the crystal was relaxed again and calculated wholly in PBEsol, with a U of 3.5 eV on Nb. Its volume there is 2.1% smaller. That gives a mean electronic permittivity of 5.59 and no firm static one, with the lowest vibration at 319i cm⁻¹. That relaxation, and any run in PBEsol with phonons or Berry phases, count in this record's times, but not in its values.", "The remaining notes are on the crystal's structure and ground state.", "Where a spin is spread over several atoms, as here, the gap in r²SCAN was typically about half of HSE06's in our tests."]}, "run_times": {"this_property": ["r²SCAN finite-difference Γ-point phonons with their ground state (38 atoms, 48 k-points, spin-polarised): 2.1 h on 16 vCPUs (AMD EPYC).", "r²SCAN single point with Berry-phase polarisation, 58 runs (38 atoms, 96 k-points, spin-polarised): 6.0 to 12 min each on 16 vCPUs (AMD EPYC), summing to 9.3 h.", "HSE06 single point (38 atoms, 18 k-points, spin-polarised): 24 min on 16 vCPUs (AMD EPYC).", "HSE06 DFPT permittivity and Born charges with their ground state (38 atoms, 18 k-points, spin-polarised): 56 min on 32 vCPUs (AMD EPYC).", "PBEsol+U single point, 2 runs (38 atoms, spin-polarised): 37 s (18 k-points) and 56 s (72 k-points) on 16 vCPUs.", "PBEsol+U relaxation (38 atoms, 18 k-points, spin-polarised, 8 steps): 8.3 min on 16 vCPUs (Intel Xeon).", "PBEsol+U single point with band energies, 2 runs (38 atoms, 72 k-points, spin-polarised): 3.0 min (bands at 82 k-points) and 3.6 min (bands at 86 k-points) on 16 vCPUs.", "PBEsol+U DFPT Γ-point phonons, permittivity and Born charges with their ground state (38 atoms, 36 k-points, 96-point k-mesh for the field's response in a reduced basis, spin-polarised): 1.8 h on 32 vCPUs (AMD EPYC).", "Together these used 280 vCPU-hours."]}}